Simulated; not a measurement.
{"material": "amorphous SiO₂/largely crystalline HfO₂ with an oxide layer of 50% Ga and 50% Sn", "family": "dipole layers between amorphous silica and largely crystalline hafnia", "design": {"dopant": "Sn", "codopant": "Ga", "share": 50}, "added_cations_1e14_per_cm2": {"Ga": 3.63, "Sn": 3.63}, "method": "Learned potentials made this structure. NEP89 quenched the two films, and PET-MAD relaxed them, and then, with every mass set to 25 u, melted the middle of the stack at 5000 K, held it at 3200 K for 4.5 ps, cooled it to 1400 K in 9 ps and then to 100 K, and relaxed it. r²SCAN at 500 eV (PAW, Γ point, dipole correction) then relaxed it for up to 12 steps, towards 0.12 eV/Å. Atoms tagged 0 stayed where the potentials put them, and those tagged 2 moved as one body. The undoped stacks' and crystalline oxides' values were calculated beforehand in the DFT code, with the same PAW files. A threshold shift is the vacuum step of a blank, which is the same stack with a layer of HfO₂, less this stack's.", "check_against_measurements": "This method missed its check: for six elements, differences between mean shifts were 0.32 V off, where 0.25 was allowed and predicting no change gives 0.44. That supports a large change's direction, and not its size. The other quantities are unchecked. No measured shift was compared for Ga. No measured shift was compared for Sn.", "limits": "There is no silicon channel, gate metal or fixed charge, and the layer was put at the interface by hand. The potentials have no explicit long-range electrostatics. PET-MAD's energies favour large dipoles more than r²SCAN's do, so it probably exaggerates differences between layers. The slab's free faces can set its gap. The melt's height is fixed by an assumed volume for each oxide, which the added thickness mostly repeats.", "note": "This is one small glass. Its step scatters from glass to glass by 0.6 to 1.2 V, depending on the layer, so only the mean of many is a prediction. A state's shares are as the DFT code divides it among the atoms, and another division would give other shares.", "zero_of_the_shifts": "The blank only adds HfO₂ to HfO₂, which should shift nothing, yet its vacuum step lies 0.26 ± 0.05 V from that of the stack with no layer, for an unknown cause. So the zero of these shifts is unsure by about that much, and those from the blank were mostly more negative than the measured ones.", "threshold_shift_of_all_cells_V": {"mean": 0.035, "standard_error": 0.071, "cells": 122, "mean_from_the_stack_with_no_layer": 0.296}, "r2SCAN": {"vacuum_step_hafnia_less_silica_eV": -1.767, "slab_gap_eV": 2.805, "highest_filled_state_shares": {"O": 0.95, "Si": 0.0, "Hf": 0.05, "Sn": 0.0, "Ga": 0.0}, "lowest_empty_state_shares": {"O": 0.57, "Si": 0.04, "Hf": 0.02, "Sn": 0.34, "Ga": 0.03}, "threshold_shift_V": -0.619, "largest_force_left_eV_per_angstrom": 0.064, "dopants": {"Ga": {"effective_coordination_number": 3.99, "oxygen_bond_angstrom": 1.856, "share_of_its_oxygens_on_Si": 0.33, "share_of_its_oxygens_on_Hf": 0.6}, "Sn": {"effective_coordination_number": 4.66, "oxygen_bond_angstrom": 2.002, "share_of_its_oxygens_on_Si": 0.37, "share_of_its_oxygens_on_Hf": 0.53}}, "Si_O_Si_bridges": 39, "oxygens_on_one_Si": 18, "O_O_bonds": 0}, "structure_from_the_learned_potentials": {"cell_angstrom": [10.5, 10.5, 29.0], "elements": "O Si Si Si O O O Si O O O Si Si O Si O Si Si Si O Si O O Si O O O Si Si O O O O O Si O O Si O O Si O O O O Si O O Si O O O O Si O Si O O O Si Si O O Si O O O O O O O O Hf O O Hf O O O O Hf O O Hf Hf O Hf O O O Hf O Hf O O O O O Hf O Hf O O O Hf O O Hf O O Hf Hf O O Hf O O O O Hf Hf O O O O Hf O Hf O O Hf O O O Hf O O O Hf O Hf O O Hf O O Sn Sn O O O Ga O O Sn Sn Ga O O Ga O O O Ga O O", "tags": "1110001111100100011011100101100111000101100000110010101100000111001000012121221112122112221111122121211122121111212222112211112222121122222211211111111111111111111111", "positions_angstrom": [[4.678, 5.92, 14.812], [4.352, 5.804, 13.191], [6.393, 7.393, 9.193], [1.159, 3.825, 5.996], [6.919, 7.622, 6.012], [6.469, 1.469, 6.233], [10.011, 4.279, 9.98], [7.53, 3.072, 11.99], [2.261, 0.422, 13.269], [9.139, 2.56, 12.342], [4.009, 9.977, 11.405], [8.874, 3.632, 6.322], [10.361, 4.846, 8.497], [7.02, 10.024, 17.747], [3.841, 4.795, 5.8], [1.033, 4.197, 7.583], [7.846, 0.888, 6.911], [7.027, 1.062, 9.879], [4.675, 9.881, 9.923], [4.77, 3.497, 5.401], [7.185, 6.251, 11.908], [9.933, 0.916, 10.189], [5.406, 0.508, 15.496], [8.081, 8.376, 6.896], [1.217, 0.791, 8.233], [7.708, 4.68, 12.11], [1.856, 8.238, 7.414], [4.464, 1.669, 16.304], [0.544, 10.496, 9.465], [8.982, 2.022, 6.615], [10.392, 9.069, 8.866], [5.709, 6.434, 12.559], [5.457, 8.476, 9.933], [8.22, 7.253, 12.609], [2.26, 1.358, 7.13], [3.602, 4.779, 7.399], [3.718, 9.927, 8.624], [2.008, 1.34, 14.587], [2.317, 4.683, 5.208], [7.238, 2.587, 10.471], [3.364, 3.573, 11.335], [7.567, 8.204, 8.455], [1.594, 2.268, 5.982], [10.159, 4.002, 5.37], [4.715, 6.122, 5.478], [6.066, 3.047, 6.284], [4.192, 4.298, 12.548], [7.456, 0.032, 11.04], [0.318, 7.854, 7.889], [0.245, 6.421, 8.663], [1.661, 10.375, 10.659], [8.157, 9.908, 6.355], [3.253, 1.97, 11.48], [4.162, 3.597, 8.342], [1.873, 4.154, 11.321], [8.991, 6.562, 16.658], [7.372, 3.883, 5.76], [3.384, 2.216, 7.943], [7.768, 0.681, 8.496], [3.17, 9.232, 7.247], [5.41, 7.195, 6.488], [4.084, 3.925, 9.916], [7.022, 6.412, 10.302], [2.75, 0.444, 11.712], [5.585, 6.609, 8.003], [2.811, 0.039, 6.354], [5.464, 0.771, 9.677], [9.612, 7.793, 6.769], [8.996, 4.578, 7.644], [4.389, 8.449, 6.556], [5.712, 3.369, 7.856], [3.904, 0.727, 17.511], [4.171, 10.435, 23.364], [9.673, 5.088, 16.281], [5.643, 10.436, 21.979], [2.779, 10.093, 19.54], [2.878, 8.692, 23.736], [8.163, 6.934, 21.784], [6.891, 8.691, 20.152], [10.165, 7.441, 17.315], [0.621, 1.516, 17.888], [8.166, 3.435, 21.785], [0.538, 7.832, 14.608], [4.171, 3.435, 23.366], [6.755, 5.188, 22.27], [9.395, 8.374, 19.618], [0.942, 3.992, 15.762], [5.638, 6.936, 21.976], [0.072, 1.685, 23.787], [0.071, 8.686, 23.789], [5.628, 4.189, 18.389], [6.866, 5.103, 20.058], [8.697, 3.651, 19.79], [9.351, 0.58, 18.215], [10.408, 2.886, 19.253], [2.918, 10.436, 21.778], [5.319, 8.684, 23.792], [1.625, 8.608, 20.198], [9.423, 3.435, 23.367], [1.607, 5.325, 20.051], [1.504, 5.19, 22.265], [1.344, 10.08, 18.107], [1.994, 7.287, 17.79], [10.067, 2.607, 16.467], [1.508, 1.687, 22.263], [0.387, 6.938, 21.974], [7.918, 10.226, 13.65], [6.758, 1.685, 22.272], [7.486, 1.664, 20.123], [9.546, 9.518, 15.776], [1.092, 8.89, 16.404], [9.133, 8.519, 13.948], [5.643, 3.436, 21.979], [7.72, 6.415, 17.675], [1.507, 8.688, 22.262], [0.392, 10.437, 21.973], [0.069, 5.187, 23.789], [5.316, 5.187, 23.792], [7.827, 1.581, 15.67], [2.337, 3.552, 19.515], [9.421, 6.936, 23.366], [8.169, 10.429, 21.786], [4.325, 9.103, 18.896], [7.654, 3.546, 18.092], [4.248, 3.405, 19.446], [5.11, 9.521, 17.161], [2.916, 3.438, 21.782], [9.426, 10.433, 23.365], [8.129, 5.188, 23.74], [8.132, 1.688, 23.741], [8.083, 10.279, 19.65], [2.876, 5.192, 23.735], [1.867, 3.299, 17.47], [10.245, 9.491, 12.62], [6.756, 8.686, 22.269], [2.911, 6.945, 21.78], [0.39, 3.438, 21.974], [2.879, 1.688, 23.735], [4.168, 6.937, 23.364], [5.319, 1.685, 23.792], [0.619, 7.063, 19.279], [1.949, 1.54, 19.819], [8.129, 8.685, 23.742], [7.914, 6.96, 19.661], [5.53, 7.731, 16.383], [3.363, 2.055, 15.183], [3.532, 6.767, 16.47], [8.249, 3.455, 16.221], [9.504, 5.611, 19.631], [0.19, 5.138, 13.492], [3.108, 8.699, 15.994], [6.743, 0.986, 14.264], [2.993, 6.641, 12.921], [2.084, 5.638, 15.5], [9.136, 0.393, 11.933], [0.023, 4.056, 11.852], [8.436, 0.125, 16.654], [5.309, 2.895, 16.859], [4.575, 5.608, 17.659], [1.471, 6.451, 13.854], [8.194, 7.136, 15.34], [1.149, 2.692, 14.241], [6.605, 2.342, 13.075], [6.424, 6.317, 15.606], [1.316, 0.501, 15.797], [6.977, 4.606, 15.344]]}, "structure_after_r2SCAN": {"cell_angstrom": [10.5, 10.5, 29.0], "elements": "O Si Si Si O O O Si O O O Si Si O Si O Si Si Si O Si O O Si O O O Si Si O O O O O Si O O Si O O Si O O O O Si O O Si O O O O Si O Si O O O Si Si O O Si O O O O O O O O Hf O O Hf O O O O Hf O O Hf Hf O Hf O O O Hf O Hf O O O O O Hf O Hf O O O Hf O O Hf O O Hf Hf O O Hf O O O O Hf Hf O O O O Hf O Hf O O Hf O O O Hf O O O Hf O Hf O O Hf O O Sn Sn O O O Ga O O Sn Sn Ga O O Ga O O O Ga O O", "tags": "1110001111100100011011100101100111000101100000110010101100000111001000012121221112122112221111122121211122121111212222112211112222121122222211211111111111111111111111", "positions_angstrom": [[4.675, 5.612, 14.705], [4.369, 5.567, 13.091], [6.426, 7.336, 9.176], [1.159, 3.825, 5.996], [6.919, 7.622, 6.012], [6.469, 1.469, 6.233], [10.021, 4.265, 9.976], [7.484, 2.912, 11.98], [2.265, 0.094, 13.174], [9.081, 2.372, 12.336], [4.052, 9.81, 11.385], [8.874, 3.632, 6.322], [10.361, 4.846, 8.497], [6.923, 9.631, 17.502], [3.841, 4.795, 5.8], [1.033, 4.197, 7.583], [7.846, 0.888, 6.911], [7.009, 0.998, 9.863], [4.696, 9.79, 9.899], [4.77, 3.497, 5.401], [7.176, 6.056, 11.805], [10.018, 0.903, 10.249], [5.26, 0.178, 15.244], [8.081, 8.376, 6.896], [1.217, 0.791, 8.233], [7.668, 4.506, 12.087], [1.856, 8.238, 7.414], [4.365, 1.347, 16.087], [0.568, 10.465, 9.448], [8.982, 2.022, 6.615], [10.392, 9.069, 8.866], [5.709, 6.245, 12.475], [5.493, 8.402, 9.927], [8.249, 7.055, 12.437], [2.26, 1.358, 7.13], [3.602, 4.779, 7.399], [3.718, 9.927, 8.624], [1.925, 1.026, 14.438], [2.317, 4.683, 5.208], [7.214, 2.509, 10.442], [3.372, 3.37, 11.298], [7.567, 8.204, 8.455], [1.594, 2.268, 5.982], [10.159, 4.002, 5.37], [4.715, 6.122, 5.478], [6.066, 3.047, 6.284], [4.221, 4.046, 12.51], [7.472, -0.065, 10.978], [0.318, 7.854, 7.889], [0.245, 6.421, 8.663], [1.699, 10.202, 10.583], [8.157, 9.908, 6.355], [3.264, 1.772, 11.44], [4.162, 3.597, 8.342], [1.873, 3.927, 11.284], [8.957, 6.192, 16.43], [7.372, 3.883, 5.76], [3.384, 2.216, 7.943], [7.768, 0.681, 8.496], [3.17, 9.232, 7.247], [5.41, 7.195, 6.488], [4.088, 3.848, 9.922], [7.018, 6.26, 10.209], [2.772, 0.242, 11.649], [5.585, 6.609, 8.003], [2.811, 0.039, 6.354], [5.455, 0.7, 9.688], [9.612, 7.793, 6.769], [8.996, 4.578, 7.644], [4.389, 8.449, 6.556], [5.712, 3.369, 7.856], [3.796, 0.404, 17.28], [4.064, 9.959, 23.121], [9.635, 4.719, 16.081], [5.536, 9.96, 21.736], [2.67, 9.664, 19.34], [2.771, 8.217, 23.493], [8.056, 6.458, 21.542], [6.786, 8.232, 19.9], [10.124, 7.06, 17.102], [0.535, 1.111, 17.656], [8.06, 2.959, 21.543], [0.534, 7.517, 14.402], [4.064, 2.96, 23.124], [6.648, 4.712, 22.028], [9.306, 7.901, 19.397], [0.888, 3.647, 15.546], [5.531, 6.461, 21.734], [-0.035, 1.209, 23.544], [-0.036, 8.211, 23.546], [5.562, 3.764, 18.2], [6.783, 4.657, 19.829], [8.635, 3.232, 19.566], [9.264, 0.182, 18.032], [10.332, 2.47, 19.032], [2.811, 9.961, 21.535], [5.212, 8.208, 23.549], [1.534, 8.155, 19.965], [9.316, 2.959, 23.124], [1.513, 4.872, 19.819], [1.398, 4.714, 22.022], [1.246, 9.67, 17.906], [1.941, 6.882, 17.589], [10.001, 2.232, 16.23], [1.401, 1.212, 22.021], [0.28, 6.463, 21.731], [7.88, 9.934, 13.532], [6.651, 1.21, 22.029], [7.318, 1.19, 19.89], [9.532, 9.182, 15.627], [1.055, 8.501, 16.225], [9.151, 8.246, 13.787], [5.536, 2.961, 21.737], [7.668, 6.01, 17.423], [1.4, 8.212, 22.019], [0.285, 9.961, 21.73], [-0.037, 4.711, 23.546], [5.209, 4.711, 23.55], [7.711, 1.22, 15.535], [2.26, 3.106, 19.292], [9.314, 6.46, 23.124], [8.062, 9.954, 21.543], [4.241, 8.75, 18.666], [7.597, 3.12, 17.881], [4.172, 2.951, 19.213], [4.978, 9.182, 16.92], [2.809, 2.962, 21.54], [9.319, 9.958, 23.123], [8.022, 4.712, 23.497], [8.025, 1.212, 23.498], [7.954, 9.847, 19.403], [2.769, 4.716, 23.493], [1.78, 2.918, 17.262], [10.259, 9.311, 12.518], [6.65, 8.21, 22.027], [2.804, 6.47, 21.538], [0.284, 2.962, 21.731], [2.772, 1.213, 23.492], [4.061, 6.462, 23.122], [5.213, 1.21, 23.55], [0.541, 6.612, 19.072], [1.856, 1.101, 19.6], [8.022, 8.21, 23.5], [7.818, 6.524, 19.428], [5.502, 7.378, 16.273], [3.24, 1.816, 15.023], [3.519, 6.392, 16.338], [8.194, 3.087, 16.018], [9.412, 5.162, 19.389], [0.19, 4.814, 13.423], [3.09, 8.334, 15.848], [6.654, 0.67, 14.099], [3.009, 6.387, 12.804], [2.074, 5.274, 15.338], [9.136, 0.224, 11.899], [0.029, 3.747, 11.778], [8.353, -0.246, 16.46], [5.263, 2.539, 16.625], [4.537, 5.227, 17.533], [1.486, 6.122, 13.709], [8.175, 6.813, 15.131], [1.026, 2.327, 14.011], [6.563, 2.112, 13.012], [6.425, 5.985, 15.494], [1.264, 0.17, 15.643], [6.956, 4.274, 15.16]]}, "run_times": ["melt and quench of 2 cells with the learned potential PET-MAD, 64 runs (166 atoms): 2,485 to 5,979 s each on 4 vCPUs (AMD EPYC, Intel Xeon).", "r²SCAN relaxation, 128 runs (166 atoms): 150 to 1,558 s each on 16 vCPUs (AMD EPYC, Intel Xeon).", "HSE06 single point, 4 runs (166 atoms): 434 to 637 s each on 16 vCPUs (AMD EPYC)."]}